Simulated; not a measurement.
{"formula": "La2FeN2", "space_group": "I4/mmm", "property": "electric field gradients and quadrupole couplings", "method": {"name": "r²SCAN", "program": "dft", "known_error": "In our tests on 74 crystals, none a known magnet or with a U, 83 quadrupole couplings lay typically 10% from the measured ones, but small ones can be far off, and in four salts with nearly degenerate d orbitals Fe's Mössbauer splittings were mostly 1.6 to 3 times too large."}, "notes": ["The gradients are for atoms at rest. Vzz is the tensor's principal value of largest size. A coupling is the size of eQVzz/h, for the isotope's tabulated quadrupole moment Q (Stone, IAEA, INDC(NDS)-0833, 2021).", "The gradients are those of the magnetic state, whose order, uneven filling of the orbitals or slight distortion can give a site a gradient or an asymmetry that the structure's symmetry forbids. Where it makes a site's atoms differ, the largest is given. An NQR line leaves out the hyperfine field of that order, which would split it.", "The remaining notes are on the crystal's structure and ground state.", "r²SCAN can give a metal moments that are too large, or that the real one lacks, and can choose the wrong order.", "r²SCAN puts the magnetic metals Cr, Fe and Co too low in energy beside many of their compounds, so this crystal's energy above the hull may be too high."], "caution": "Some of these results are doubtful; see the notes after them.", "values": {"sites": {"La": {"Vzz_1e21_V_per_m2": 13.6, "asymmetry": 0.0, "isotope": "139La", "quadrupole_coupling_size_MHz": 67.9, "highest_NQR_line_MHz": 14.5}, "Fe": {"Vzz_1e21_V_per_m2": -8.44, "asymmetry": 0.0}, "N": {"Vzz_1e21_V_per_m2": -0.56, "asymmetry": 0.0, "Vzz_axis": "along c (towards a neighbouring Fe)", "isotope": "14N", "quadrupole_coupling_size_MHz": 0.274, "highest_NQR_line_MHz": 0.206}}}, "structure": {"cell": {"a": 3.795, "c": 12.226}, "sites": [["La", "4e", 0, 0, 0.3547], ["Fe", "2a", 0, 0, 0], ["N", "4e", 0, 0, 0.153]], "relaxed_in": "r²SCAN", "starting_structure": "a calculated one from the Alexandria database"}, "ground_state": {"method": "r²SCAN", "program": "dft", "energy_above_hull_meV_per_atom": 26, "magnetic_order": "antiferromagnetic", "kind_of_order_is_decided_in_this_method": false}, "notes_on_the_results": {"notes": ["By Löwdin's projections, N's p orbital along the axis of Vzz holds 1.40 electrons, and the two across it 1.40 each on average. These counts move charge from anions to cations, so they compare only between sites with like neighbours, and to about 0.03 electron. In our tests an imbalance of under 0.2 electron followed the gradient poorly.", "At La and Fe, a coarser mesh of k-points may change the gradient by up to a quarter, or by 0.04 × 10²¹ V/m² where it is small.", "The remaining notes are on the crystal's structure and ground state.", "The magnetic order is undecided, since the lowest states are too close to rank with confidence."]}, "run_times": {"this_property": ["r²SCAN single point with electric field gradients, 2 runs (10 atoms, spin-polarised): 18 s (1,152 k-points) and 28 s (2,250 k-points) on 16 vCPUs (AMD EPYC).", "r²SCAN single point (10 atoms, 486 k-points, spin-polarised): 37 s on 4 vCPUs (AMD EPYC).", "Together these used 15 vCPU-minutes."]}}